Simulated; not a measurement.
{"formula": "Al2BiSb", "space_group": "I-42d", "property": "point defect", "of": {"defect": "Bi on Sb's site"}, "method": {"name": "r²SCAN+rVV10 supercell at one k-point, searched from several starting structures in PBEsol, corrected for its size, and set against HSE06's band edges", "program": "VASP 6.6.1, with our DFT code for the band edges and the permittivity, and pydefect 0.10.1 for the correction"}, "notes": ["Charges from +2 to −2 were calculated, in a supercell of 48 atoms whose images lie 11.7 Å apart. There, at one mean-value k-point, away from Γ, VASP relaxed twelve defect structures with PBEsol, and then, with r²SCAN+rVV10, the best at each charge that the defect held. A relaxation stops, often at its first step in the second functional, once it is predicted to gain under 4 meV more in the first or 8 meV in the second, and that gain is counted. One that runs out of steps may have up to 50 meV left. The size correction (after Kumagai and Oba) uses a static permittivity of 13.4.", "An electron that might trap itself beside it wasn't sought. Only the nearest neighbours are listed, so longer bonds may be left out.", "The remaining notes are on the crystal's structure and ground state.", "The ground state's two gaps alone don't show whether spin–orbit coupling has inverted the bands.", "Without spin–orbit coupling, the gap in r²SCAN+rVV10 of a compound of Pb, Bi or Po can be far wider than the real one, as it is in PbTe and Bi₂Te₃.", "With spin–orbit coupling a gap in r²SCAN+rVV10 is usually too narrow, unless the bands are inverted, so it needn't be nearer the real one than the gap without."], "values": {"host_band_gap_eV": 1.26, "stable_charges": [0], "transition_levels": [], "formation_energy_with_fermi_level_at_valence_band_top_eV": {"0": 0.23}, "formation_energy_with_fermi_level_in_mid_gap_eV": 0.23, "growth_for_these_energies": {"favours_the_defect": "most", "chemical_potentials_from_elements_at_0_K_eV": {"Bi": 0.0, "Sb": -0.47}, "in_equilibrium_with": ["the phases into which the crystal would decompose, in its place", "elemental Al", "elemental Bi", "solid AlSb from the Materials Project"]}}, "structure": {"cell": {"a": 6.247, "c": 12.489}, "sites": [["Al", "8d", 0.2591, 0.25, 0.125], ["Bi", "4a", 0, 0, 0], ["Sb", "4b", 0, 0, 0.5]], "relaxed_in": "r²SCAN+rVV10", "starting_structure": "a calculated one from the Alexandria database"}, "ground_state": {"method": "r²SCAN+rVV10", "program": "our DFT code", "energy_above_hull_meV_per_atom": 14, "magnetic_order": "none"}, "notes_on_the_results": {"notes": ["Aligned by the mean electrostatic potential, HSE06's valence-band top lies 0.19 eV below r²SCAN+rVV10's, and its conduction-band bottom 0.01 eV below r²SCAN+rVV10's, whose gap is 1.08 eV with the supercell's settings. These values leave out spin–orbit coupling, which narrows the ground state's gap by 0.39 eV. Unless it is said below, a deep level stays put while those edges move, so its depth changes by that edge's shift.", "The defect is neutral at every Fermi level, with no level in the gap.", "At a charge of 0, it has 4 Al at 2.73 Å, where Sb had 4 Al at 2.67 Å.", "These energies put the crystal 14 meV per atom above its competing phases of other formulas, which is within the functional's error, so it is taken as level with them, which narrows the chemical potentials' range or fixes them."], "on_the_method": {"known_error": "This sort of defect wasn't checked systematically, but donors' levels deeper than 0.1 eV were 0.4 eV from measured ones on average, and anion vacancies' 0.6 eV; formation energies were 0.5 eV off for Schottky and Frenkel pairs, nearly all in halides, and a like calculation of neutral oxygen vacancies was 0.8 eV off."}}, "run_times": {"this_property": ["Our DFT code, r²SCAN single point, 2 runs (8 atoms): 5 s (36 k-points) and 8 s (147 k-points) on 4 vCPUs (AMD EPYC).", "Our DFT code, r²SCAN single point with band energies, 2 runs (8 atoms, 36 k-points): 6 s (bands at 14 k-points) and 10 s (bands at 49 k-points) on 4 vCPUs (AMD EPYC).", "Our DFT code, HSE06 single point with band energies (8 atoms, 75 k-points, bands at 3 k-points): 60 s on 16 vCPUs (AMD EPYC).", "Our DFT code, r²SCAN single point with band energies (8 atoms, 75 k-points, bands at 4 k-points): 6 s on 4 vCPUs (AMD EPYC).", "Our DFT code, r²SCAN DFPT Γ-point phonons, permittivity and Born charges with their ground state (8 atoms, 5×5×5 k-mesh, 9×9×9 k-mesh for the density and further k-points of its own for the field's response): 75 s on 16 vCPUs (AMD EPYC).", "pydefect, finite-size charge corrections, 10 runs: 2 to 3 s each on 4 vCPUs (Intel Xeon), summing to 23 s.", "Its runs, timed or not, include those on the perfect crystal, and any on an element, but not those behind its hull of competing phases."]}}